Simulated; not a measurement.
{"material": "Immm CsS(011) on P4₂/mnm GeO₂(110)", "family": "junctions of semiconductors and insulators", "design": {"substrate": "GeO2", "film": "CsS", "fit": 1}, "method": "One abrupt interface between two stoichiometric slabs in vacuum, at 0 K, with the film strained to the substrate. Indices are on the axes of each space group's standard setting. Each crystal was relaxed beforehand in r²SCAN+rVV10 in VASP. The learned potential PET-MAD ranked its faces and endings, and with D3 chose the arrangement, and but for magnetic metals and some other magnets set the film's thinning and inner displacements and each slab's far face, which DFT holds as they are. r²SCAN+rVV10 in our DFT code (PAW, 480 eV, dipole correction) relaxed up to 6 Å on each side of the interface, and the same atoms of each slab alone, for up to three pairs of endings. The values are those of the pair with the highest work of separation less the cost of its two cuts, which is the potential's less what the bare slabs gain in DFT. Band edges are those of the unstrained bulk crystals in HSE06, plus any spin–orbit shift from r²SCAN in VASP, lined up by the atoms' potentials in each slab's middle, and followed to the interface along any field there.", "check_against_measurements": {"summary": "The valence offsets were compared with published measurements on 103 pairs, whatever face was measured, and the conduction offsets on 40, many of them derived from measured gaps. They were 0.91 and 0.93 eV off (root mean square). Half of the valence offsets were within 0.38 eV, but 19 missed by over 1 eV, and the worst by 3.9 eV. Sorted afterwards, those with a face that is said to be made neutral by a partly filled plane, or with a warning of a field, did no better than predicting no change, and those with a gap of over 6 eV were about 1.2 eV off. The work and the dipole are unchecked. About a fifth of the library was added after this comparison: most of its magnets, ordered alloys and semimetals, every crystal of over 24 atoms, and those with Pr, Nd or a noble gas.", "properties": {"valence offset": {"bar": "missed, with a mean error in a change of 0.92 eV, against a bar of 0.35 and 1.76 for predicting no change", "least_change_taken_as_resolved": "0.95 eV"}, "conduction offset": {"bar": "missed, with a mean error in a change of 0.70 eV, against a bar of 0.35 and 1.42 for predicting no change", "least_change_taken_as_resolved": "0.95 eV"}}}, "known_limit": "Our DFT code often warns that a k-mesh, which is shifted off Γ, lacks the crystal's symmetry. For 107 bulk crystals with that warning, the HSE06 gaps were within 0.1 eV of VASP's. Its effect on the slabs is untested.", "warnings": ["Nothing tests how far the two crystals would react in time, or whether this interface could be grown. Other faces, endings or oxygen contents can give very different values."], "caution": "Some of these results are doubtful; see the notes after them.", "substrate": {"formula": "GeO2", "space_group": "P4_2/mnm", "lattice_lengths_A": [4.4, 4.4, 2.875], "face": "(110)", "cells_in_the_ending": 1, "outer_planes_before_relaxing": "O, Ge₂O₂ at 1.2 Å, O at 2.4 Å", "on_the_relaxed_bare_face": "each element's outermost atom lies at a depth of 0.0 Å for O and 1.1 Å for Ge", "hse06_gap_eV": 3.75, "r2scan_rvv10_gap_without_spin_orbit_coupling_eV": 2.51, "spin_orbit_coupling_included": true, "bare_ionisation_energy_eV": 9.42, "bare_electron_affinity_eV": 5.67}, "film": {"formula": "CsS", "space_group": "Immm", "lattice_lengths_A": [5.132, 7.331, 8.886], "face": "(011)", "cells_in_the_ending": 1, "outer_planes_before_relaxing": "Cs, S at 0.5 Å, S at 2.1 Å, Cs at 2.7 Å", "on_the_relaxed_bare_face": "each element's outermost atom lies at a depth of 0.0 Å for Cs and 0.5 Å for S", "note": "The lattice lengths are the unstrained crystal's, and the bare levels the strained film's.", "hse06_gap_eV": 2.7, "r2scan_rvv10_gap_without_spin_orbit_coupling_eV": 1.91, "spin_orbit_coupling_included": true, "bare_ionisation_energy_eV": 3.28, "bare_electron_affinity_eV": 0.57}, "fit": "3 cells of CsS(011) on 5 of GeO₂(110), with [11-1] along [1-10], in 89.4 Å² and 228 atoms; the film is strained by +2.2% and −1.3% in the plane and −0.1% along its normal", "values": {"valence_offset_eV": 3.26, "conduction_offset_eV": 2.22, "work_of_separation_J_per_m2": 0.39, "shortest_distance_across_A": 2.91, "interface_dipole_eV": -2.88, "alignment": "staggered (type II), with the lower conduction edge in GeO₂ and the higher valence edge in CsS"}, "standard_errors": {"valence_offset_eV": 0.2, "conduction_offset_eV": 0.2, "interface_dipole_eV": 0.2}, "definitions": {"valence_offset_eV": "The film's valence edge less the substrate's.", "conduction_offset_eV": "The film's conduction edge less the substrate's.", "work_of_separation_J_per_m2": "The energy to part the interface into two relaxed slabs, with the film still strained.", "shortest_distance_across_A": "The shortest distance between an atom of the substrate and one of the film.", "interface_dipole_eV": "How far joining raises the film's levels against the substrate's, from where a common vacuum level puts them.", "standard_errors": "Rough allowances for tied endings, a field in a slab, charge in r²SCAN's bands or a semimetal's gap on the k-mesh. They aren't statistical, and leave out the method's own error."}, "search": ["the learned potential PET-MAD, with D3's dispersion, relaxed 32 placings, and has a work of separation of 0.58 J/m² for this one", "GeO₂ ends, before relaxing and in one cell of its face, in O, Ge₂O₂ at 1.2 Å, O at 2.4 Å", "CsS ends, before relaxing and in one cell of its face, in Cs, S at 0.5 Å, S at 2.1 Å, Cs at 2.7 Å"], "other_endings": [], "bonding": "shortest distance across 2.91 Å (Cs–O, the film's atom first); contacts within 1.17 times their covalent radii and 0.7 Å of both atoms' shortest: Cs–O 6.7 per nm² at 2.91–3.62 Å", "structure": {"cell_A": [[0.0, 6.222, 0.0], [-14.376, 0.0, 0.0], [0.0, 0.0, 53.76]], "symbols": "O Ge Ge O O O O Ge Ge O O O O Ge Ge O O O O Ge Ge O O O O Ge Ge O O O O Ge Ge O O O O Ge Ge O O O O Ge Ge O O O O Ge Ge O O O O Ge Ge O O O O Ge Ge O O O O Ge Ge O O O O Ge Ge O O O O Ge Ge O O O O Ge Ge O O O O Ge Ge O O O O Ge Ge O O O O Ge Ge O O O O Ge Ge O O O O Ge Ge O O O O Ge Ge O O O O Ge Ge O O O O Ge Ge O O O O Ge Ge O O O O Ge Ge O O O O Ge Ge O O O O Ge Ge O O O O Ge Ge O O O O Ge Ge O O O O Ge Ge O O O Cs S S Cs Cs S S Cs Cs S S Cs Cs S S Cs Cs S S Cs Cs S S Cs Cs S S Cs Cs S S Cs Cs S S Cs Cs S S Cs Cs S S Cs Cs S S Cs", "substrate_atoms": 180, "positions_from_the_learned_potential_A": [[-11.5, 0.0, 6.66], [-11.5, 3.11, 8.05], [-10.07, 6.22, 7.74], [-10.06, 1.96, 7.76], [-10.07, 4.26, 7.75], [-11.5, 6.22, 9.1], [-11.5, 3.11, 9.85], [-11.5, 6.22, 10.98], [-10.06, 3.11, 11.08], [-10.06, 5.0, 11.03], [-10.06, 1.22, 11.03], [-11.5, 3.11, 12.24], [-11.5, 0.0, 12.93], [-11.5, 3.11, 14.14], [-10.06, 0.0, 14.14], [-10.06, 1.9, 14.14], [-10.06, 4.32, 14.14], [-11.5, 0.0, 15.35], [-11.5, 3.11, 16.04], [-11.5, 0.0, 17.25], [-10.06, 3.11, 17.25], [-10.06, 5.01, 17.25], [-10.06, 1.21, 17.25], [-11.5, 3.11, 18.46], [-11.5, 0.0, 19.15], [-11.5, 3.11, 20.39], [-10.06, 0.0, 20.29], [-10.06, 1.89, 20.39], [-10.06, 4.34, 20.38], [-11.5, 0.0, 21.56], [-11.5, 3.11, 22.3], [-11.5, 6.22, 23.34], [-10.06, 3.11, 23.65], [-10.06, 5.06, 23.66], [-10.06, 1.15, 23.68], [-11.52, 3.1, 24.74], [-8.63, 0.0, 6.66], [-8.63, 3.11, 8.05], [-7.19, 6.22, 7.74], [-7.19, 1.96, 7.76], [-7.19, 4.26, 7.75], [-8.63, 6.22, 9.1], [-8.63, 3.11, 9.85], [-8.63, 6.22, 10.98], [-7.19, 3.11, 11.08], [-7.19, 5.0, 11.03], [-7.19, 1.22, 11.03], [-8.63, 3.11, 12.24], [-8.63, 0.0, 12.93], [-8.63, 3.11, 14.14], [-7.19, 0.0, 14.14], [-7.19, 1.9, 14.14], [-7.19, 4.32, 14.14], [-8.63, 0.0, 15.35], [-8.63, 3.11, 16.04], [-8.63, 0.0, 17.25], [-7.19, 3.11, 17.25], [-7.19, 5.01, 17.25], [-7.19, 1.21, 17.25], [-8.63, 3.11, 18.46], [-8.63, 0.0, 19.15], [-8.63, 3.11, 20.4], [-7.19, 6.22, 20.29], [-7.19, 1.89, 20.39], [-7.19, 4.34, 20.38], [-8.63, 0.0, 21.55], [-8.62, 3.11, 22.32], [-8.62, 6.21, 23.32], [-7.18, 3.12, 23.65], [-7.19, 5.07, 23.67], [-7.19, 1.15, 23.68], [-8.63, 3.1, 24.77], [-5.75, 0.0, 6.66], [-5.75, 3.11, 8.05], [-4.32, 6.22, 7.74], [-4.31, 1.96, 7.76], [-4.31, 4.26, 7.75], [-5.75, 6.22, 9.1], [-5.75, 3.11, 9.85], [-5.75, 6.22, 10.98], [-4.31, 3.11, 11.08], [-4.31, 5.0, 11.03], [-4.31, 1.22, 11.03], [-5.75, 3.11, 12.24], [-5.75, 0.0, 12.93], [-5.75, 3.11, 14.14], [-4.31, 0.0, 14.14], [-4.31, 1.9, 14.14], [-4.31, 4.32, 14.14], [-5.75, 0.0, 15.35], [-5.75, 3.11, 16.04], [-5.75, 0.0, 17.25], [-4.31, 3.11, 17.25], [-4.31, 5.01, 17.25], [-4.31, 1.21, 17.25], [-5.75, 3.11, 18.46], [-5.75, 0.0, 19.15], [-5.75, 3.11, 20.39], [-4.31, 0.0, 20.3], [-4.31, 1.89, 20.39], [-4.32, 4.34, 20.38], [-5.75, 6.22, 21.56], [-5.75, 3.12, 22.31], [-5.75, 0.01, 23.34], [-4.31, 3.11, 23.62], [-4.3, 5.08, 23.68], [-4.31, 1.16, 23.63], [-5.74, 3.13, 24.76], [-2.88, 0.0, 6.66], [-2.88, 3.11, 8.05], [-1.44, 6.22, 7.74], [-1.44, 1.96, 7.76], [-1.44, 4.26, 7.75], [-2.87, 6.22, 9.1], [-2.88, 3.11, 9.85], [-2.88, 6.22, 10.98], [-1.44, 3.11, 11.08], [-1.44, 5.0, 11.03], [-1.44, 1.22, 11.03], [-2.88, 3.11, 12.24], [-2.88, 0.0, 12.93], [-2.88, 3.11, 14.14], [-1.44, 0.0, 14.14], [-1.44, 1.9, 14.14], [-1.44, 4.32, 14.14], [-2.88, 0.0, 15.35], [-2.88, 3.11, 16.04], [-2.88, 0.0, 17.25], [-1.44, 3.11, 17.25], [-1.44, 5.01, 17.25], [-1.44, 1.21, 17.25], [-2.88, 3.11, 18.46], [-2.88, 0.0, 19.15], [-2.88, 3.11, 20.39], [-1.44, 0.0, 20.29], [-1.44, 1.89, 20.38], [-1.44, 4.34, 20.38], [-2.88, 6.22, 21.55], [-2.88, 3.12, 22.3], [-2.87, 0.02, 23.32], [-1.44, 3.12, 23.62], [-1.44, 5.08, 23.66], [-1.44, 1.17, 23.63], [-2.88, 3.12, 24.74], [-0.0, 0.0, 6.66], [-0.0, 3.11, 8.05], [-12.94, 6.22, 7.74], [-12.94, 1.96, 7.76], [-12.94, 4.26, 7.75], [-14.38, 6.22, 9.1], [-0.0, 3.11, 9.85], [-0.0, 6.22, 10.98], [-12.94, 3.11, 11.08], [-12.94, 5.0, 11.03], [-12.94, 1.22, 11.03], [0.0, 3.11, 12.24], [0.0, 0.0, 12.93], [0.0, 3.11, 14.14], [-12.94, 0.0, 14.14], [-12.94, 1.9, 14.14], [-12.94, 4.32, 14.14], [0.0, 0.0, 15.35], [0.0, 3.11, 16.04], [0.0, 0.0, 17.25], [-12.94, 3.11, 17.25], [-12.94, 5.01, 17.25], [-12.94, 1.21, 17.25], [0.0, 3.11, 18.46], [0.0, 0.0, 19.15], [-0.0, 3.11, 20.38], [-12.94, 0.0, 20.3], [-12.94, 1.89, 20.38], [-12.94, 4.34, 20.38], [-14.38, 6.22, 21.55], [-0.0, 3.12, 22.29], [-0.0, 0.0, 23.32], [-12.94, 3.11, 23.59], [-12.94, 5.07, 23.64], [-12.94, 1.15, 23.65], [-14.37, 3.12, 24.72], [-3.41, 5.43, 47.1], [-6.7, 4.44, 46.61], [-6.18, 5.67, 44.96], [-4.68, 2.57, 44.47], [-6.26, 5.5, 41.47], [-4.79, 2.4, 40.95], [-4.21, 3.63, 39.34], [-2.75, 0.53, 38.82], [-4.31, 3.48, 35.82], [-2.85, 0.38, 35.3], [-2.27, 1.61, 33.69], [-5.6, 0.58, 33.17], [-2.5, 1.36, 30.04], [-5.78, 0.28, 29.72], [-5.28, 1.36, 28.01], [-3.82, 4.47, 27.22], [-8.21, 1.29, 47.1], [-11.49, 0.29, 46.61], [-10.97, 1.52, 44.96], [-9.47, 4.64, 44.47], [-11.05, 1.35, 41.47], [-9.58, 4.47, 40.95], [-9.01, 5.7, 39.34], [-7.54, 2.6, 38.82], [-9.11, 5.55, 35.82], [-7.64, 2.45, 35.3], [-7.07, 3.68, 33.69], [-10.39, 2.65, 33.17], [-7.17, 3.41, 30.09], [-10.49, 2.57, 29.73], [-9.95, 3.88, 28.21], [-8.58, 0.93, 27.03], [-13.0, 3.36, 47.1], [-1.91, 2.37, 46.61], [-1.38, 3.59, 44.96], [-14.26, 0.49, 44.47], [-1.46, 3.43, 41.47], [-14.37, 0.33, 40.95], [-13.8, 1.55, 39.34], [-12.33, 4.68, 38.82], [-13.9, 1.4, 35.82], [-12.43, 4.53, 35.3], [-11.86, 5.75, 33.69], [-0.81, 4.73, 33.17], [-12.07, 5.67, 30.11], [-0.97, 4.49, 29.73], [-0.48, 5.71, 28.12], [-13.18, 2.73, 27.34]], "relaxed_positions_A": [[-11.5, 0.0, 6.66], [-11.5, 3.11, 8.05], [-10.07, 6.22, 7.74], [-10.06, 1.96, 7.76], [-10.07, 4.26, 7.75], [-11.5, 6.22, 9.1], [-11.5, 3.11, 9.85], [-11.5, 6.22, 10.98], [-10.06, 3.11, 11.08], [-10.06, 5.0, 11.03], [-10.06, 1.22, 11.03], [-11.5, 3.11, 12.24], [-11.5, 0.0, 12.93], [-11.5, 3.11, 14.14], [-10.06, 0.0, 14.14], [-10.06, 1.9, 14.14], [-10.06, 4.32, 14.14], [-11.5, 0.0, 15.35], [-11.5, 3.11, 16.04], [-11.5, 0.0, 17.25], [-10.06, 3.11, 17.25], [-10.06, 5.01, 17.25], [-10.06, 1.21, 17.25], [-11.5, 3.11, 18.46], [-11.5, 0.0, 19.15], [-11.5, 3.11, 20.42], [-10.07, -0.0, 20.31], [-10.06, 1.89, 20.37], [-10.06, 4.33, 20.38], [-11.5, 0.0, 21.56], [-11.5, 3.1, 22.3], [-11.5, 6.21, 23.35], [-10.06, 3.1, 23.67], [-10.07, 5.04, 23.64], [-10.06, 1.14, 23.67], [-11.52, 3.09, 24.75], [-8.63, 0.0, 6.66], [-8.63, 3.11, 8.05], [-7.19, 6.22, 7.74], [-7.19, 1.96, 7.76], [-7.19, 4.26, 7.75], [-8.63, 6.22, 9.1], [-8.63, 3.11, 9.85], [-8.63, 6.22, 10.98], [-7.19, 3.11, 11.08], [-7.19, 5.0, 11.03], [-7.19, 1.22, 11.03], [-8.63, 3.11, 12.24], [-8.63, 0.0, 12.93], [-8.63, 3.11, 14.14], [-7.19, 0.0, 14.14], [-7.19, 1.9, 14.14], [-7.19, 4.32, 14.14], [-8.63, 0.0, 15.35], [-8.63, 3.11, 16.04], [-8.63, 0.0, 17.25], [-7.19, 3.11, 17.25], [-7.19, 5.01, 17.25], [-7.19, 1.21, 17.25], [-8.63, 3.11, 18.46], [-8.63, 0.0, 19.15], [-8.63, 3.11, 20.43], [-7.19, 6.22, 20.32], [-7.19, 1.89, 20.37], [-7.19, 4.33, 20.38], [-8.63, 0.0, 21.55], [-8.63, 3.1, 22.31], [-8.63, 6.21, 23.34], [-7.18, 3.11, 23.67], [-7.19, 5.06, 23.64], [-7.19, 1.15, 23.66], [-8.62, 3.09, 24.77], [-5.75, 0.0, 6.66], [-5.75, 3.11, 8.05], [-4.32, 6.22, 7.74], [-4.31, 1.96, 7.76], [-4.31, 4.26, 7.75], [-5.75, 6.22, 9.1], [-5.75, 3.11, 9.85], [-5.75, 6.22, 10.98], [-4.31, 3.11, 11.08], [-4.31, 5.0, 11.03], [-4.31, 1.22, 11.03], [-5.75, 3.11, 12.24], [-5.75, 0.0, 12.93], [-5.75, 3.11, 14.14], [-4.31, 0.0, 14.14], [-4.31, 1.9, 14.14], [-4.31, 4.32, 14.14], [-5.75, 0.0, 15.35], [-5.75, 3.11, 16.04], [-5.75, 0.0, 17.25], [-4.31, 3.11, 17.25], [-4.31, 5.01, 17.25], [-4.31, 1.21, 17.25], [-5.75, 3.11, 18.46], [-5.75, 0.0, 19.15], [-5.75, 3.11, 20.42], [-4.31, -0.0, 20.32], [-4.31, 1.89, 20.38], [-4.31, 4.33, 20.37], [-5.75, 6.22, 21.56], [-5.75, 3.11, 22.31], [-5.75, 0.0, 23.37], [-4.31, 3.1, 23.64], [-4.3, 5.07, 23.66], [-4.31, 1.16, 23.62], [-5.74, 3.12, 24.76], [-2.88, 0.0, 6.66], [-2.88, 3.11, 8.05], [-1.44, 6.22, 7.74], [-1.44, 1.96, 7.76], [-1.44, 4.26, 7.75], [-2.87, 6.22, 9.1], [-2.88, 3.11, 9.85], [-2.88, 6.22, 10.98], [-1.44, 3.11, 11.08], [-1.44, 5.0, 11.03], [-1.44, 1.22, 11.03], [-2.88, 3.11, 12.24], [-2.88, 0.0, 12.93], [-2.88, 3.11, 14.14], [-1.44, 0.0, 14.14], [-1.44, 1.9, 14.14], [-1.44, 4.32, 14.14], [-2.88, 0.0, 15.35], [-2.88, 3.11, 16.04], [-2.88, 0.0, 17.25], [-1.44, 3.11, 17.25], [-1.44, 5.01, 17.25], [-1.44, 1.21, 17.25], [-2.88, 3.11, 18.46], [-2.88, 0.0, 19.15], [-2.87, 3.11, 20.42], [-1.44, -0.0, 20.32], [-1.44, 1.89, 20.37], [-1.44, 4.33, 20.37], [-2.88, 6.22, 21.55], [-2.87, 3.11, 22.3], [-2.87, 0.0, 23.35], [-1.44, 3.11, 23.65], [-1.44, 5.05, 23.63], [-1.44, 1.16, 23.63], [-2.88, 3.11, 24.75], [-0.0, 0.0, 6.66], [-0.0, 3.11, 8.05], [-12.94, 6.22, 7.74], [-12.94, 1.96, 7.76], [-12.94, 4.26, 7.75], [-14.38, 6.22, 9.1], [-0.0, 3.11, 9.85], [-0.0, 6.22, 10.98], [-12.94, 3.11, 11.08], [-12.94, 5.0, 11.03], [-12.94, 1.22, 11.03], [0.0, 3.11, 12.24], [0.0, 0.0, 12.93], [0.0, 3.11, 14.14], [-12.94, 0.0, 14.14], [-12.94, 1.9, 14.14], [-12.94, 4.32, 14.14], [0.0, 0.0, 15.35], [0.0, 3.11, 16.04], [0.0, 0.0, 17.25], [-12.94, 3.11, 17.25], [-12.94, 5.01, 17.25], [-12.94, 1.21, 17.25], [0.0, 3.11, 18.46], [0.0, 0.0, 19.15], [-0.0, 3.11, 20.41], [-12.94, -0.0, 20.32], [-12.94, 1.89, 20.37], [-12.94, 4.33, 20.37], [-14.38, 6.22, 21.56], [-0.0, 3.1, 22.29], [-0.0, -0.01, 23.36], [-12.94, 3.1, 23.62], [-12.94, 5.05, 23.62], [-12.94, 1.15, 23.65], [-14.37, 3.1, 24.73], [-3.45, 5.39, 46.96], [-6.74, 4.4, 46.47], [-6.21, 5.63, 44.83], [-4.71, 2.52, 44.33], [-6.29, 5.46, 41.33], [-4.83, 2.36, 40.82], [-4.25, 3.58, 39.2], [-2.78, 0.48, 38.68], [-4.35, 3.43, 35.68], [-2.88, 0.34, 35.16], [-2.31, 1.56, 33.55], [-5.63, 0.54, 33.03], [-2.52, 1.46, 29.96], [-5.76, 0.3, 29.54], [-5.28, 1.41, 27.84], [-3.76, 4.54, 27.21], [-8.24, 1.24, 46.96], [-11.53, 0.25, 46.47], [-11.0, 1.48, 44.83], [-9.51, 4.6, 44.33], [-11.08, 1.31, 41.33], [-9.62, 4.43, 40.82], [-9.04, 5.66, 39.2], [-7.58, 2.56, 38.68], [-9.14, 5.51, 35.68], [-7.68, 2.41, 35.16], [-7.1, 3.64, 33.55], [-10.43, 2.61, 33.03], [-7.15, 3.45, 30.02], [-10.5, 2.66, 29.64], [-9.95, 4.01, 28.15], [-8.63, 1.0, 27.11], [-13.03, 3.32, 46.96], [-1.95, 2.32, 46.47], [-1.42, 3.55, 44.83], [-14.3, 0.45, 44.33], [-1.5, 3.38, 41.33], [-14.41, 0.28, 40.82], [-13.84, 1.51, 39.2], [-12.37, 4.63, 38.68], [-13.94, 1.36, 35.68], [-12.47, 4.48, 35.16], [-11.89, 5.71, 33.55], [-0.84, 4.68, 33.03], [-12.1, 5.77, 30.07], [-0.99, 4.61, 29.52], [-0.47, 5.86, 27.94], [-13.19, 2.82, 27.37]], "largest_force_eV_per_A": 0.056}, "notes_on_the_results": {"warnings": ["In r²SCAN's narrower gaps the two crystals' bands overlap, so charge that passes between them may make the offsets too small.", "The calculated cell of CsS differs in shape from its measured one by over 5%, so the fit and the strains may not be the real crystal's."]}, "run_times": ["structure search with the learned potential PET-MAD and D3 (228 atoms): 991 s on 16 vCPUs (AMD EPYC).", "r²SCAN+rVV10 potentials and edges of a bulk crystal in our DFT code, 2 runs (4 to 6 atoms): 4 to 5 s each on 16 vCPUs (AMD EPYC).", "HSE06 band edges of a bulk crystal in our DFT code, 2 runs (4 to 6 atoms): 5 to 7 s each on 16 vCPUs (AMD EPYC).", "r²SCAN+rVV10 relaxation of a slab in our DFT code, 3 runs (48 to 228 atoms): 28 to 1,244 s each on 16 vCPUs (AMD EPYC).", "r²SCAN+rVV10 single point of a slab in our DFT code, 3 runs (48 to 228 atoms): 22 to 279 s each on 16 vCPUs (AMD EPYC, Intel Xeon)."]}